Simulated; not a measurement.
{"formula": "BaSr11Al4O16F4", "space_group": "P422", "property": "spin–orbit splittings at the band edges", "method": {"name": "r²SCAN with spin–orbit coupling", "program": "dft", "known_error": "In our tests on 11 semiconductors with no atom heavier than tellurium, r²SCAN's split-off energies were typically 5% under the measured ones (in Carrier and Wei, arXiv:cond-mat/0403409), while its gaps are usually too narrow, and its spin splittings have had only one test against measurement (Sakano et al., arXiv:1205.3005)."}, "notes": ["The bands, and so the gap, were made self-consistent with spin–orbit coupling, with no atom moved.", "But for a few atoms, the crystal's cell is nearly 2 copies of a smaller one. The smaller cell's bands and phonon branches are folded into this one's zone, so a gap may be direct, or a state or mode lie at Γ, only by that folding.", "The remaining notes are on the crystal's structure and ground state.", "The gap in r²SCAN is typically 20 to 30% too narrow, by our tests."], "values": {"r²SCAN_gap_without_the_coupling_eV": 5.1, "r²SCAN_gap_with_the_coupling_eV": 5.1, "valence_top_at": "M", "conduction_bottom_at": "Γ", "valence_spin_splitting_meV": 0, "valence_spin_splitting_coefficient_α_eV_Å": "under 0.05", "conduction_spin_splitting_meV": 0, "conduction_spin_splitting_coefficient_α_eV_Å": "under 0.05"}, "structure": {"cell": {"a": 6.794, "c": 11.163}, "sites": [["Ba", "1a", 0, 0, 0], ["Sr", "1b", 0, 0, 0.5], ["Sr", "1c", 0.5, 0.5, 0], ["Sr", "1d", 0.5, 0.5, 0.5], ["Sr", "8p", 0.1689, 0.3327, 0.2513], ["Al", "2e", 0.5, 0, 0], ["Al", "2f", 0.5, 0, 0.5], ["O", "8p", 0.1423, 0.3586, 0.6015], ["O", "8p", 0.1447, 0.3625, 0.8972], ["F", "2g", 0, 0, 0.2566], ["F", "2h", 0.5, 0.5, 0.2535]], "relaxed_in": "r²SCAN", "starting_structure": "a calculated one from the Materials Project"}, "ground_state": {"method": "r²SCAN", "program": "dft", "energy_above_hull_meV_per_atom": 1, "magnetic_order": "none"}, "notes_on_the_results": {"notes": ["Without the coupling, neither edge is a threefold level that lies clear of the other bands, so no split-off energy is given.", "Spins at the valence edge: the band's two branches lie within 1 meV of each other. Near M they have no splitting that is linear in k, or one with a coefficient under 0.05 eV Å.", "Spins at the conduction edge: the band's two branches lie within 1 meV of each other. Near Γ they have no splitting that is linear in k, or one with a coefficient under 0.05 eV Å."]}, "run_times": {"this_property": ["r²SCAN+SOC single point with band energies (36 atoms, 16 k-points, with a search for the band edges over many further k-points): 3.1 min on 16 vCPUs (AMD EPYC)."]}}